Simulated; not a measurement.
{"formula": "CaLaCoNbO6", "space_group": "Pc", "property": "orbital make-up of the electronic states", "method": {"name": "r²SCAN+U (U = 2.3 eV on Co), with Löwdin's projections of the states", "program": "our DFT code", "known_error": "In our tests on eleven compounds of Cr to Ni, VASP's U, which acts on other orbitals than our DFT code's, gave the d states 1 to 9 points more of the valence edge, in one made the lowest empty state another band's, and moved the d states' centre up by up to 0.4 eV and the anion's p down by up to 0.6 in the five where those were compared, while another choice of orbitals often changes a share by 10 to 60% of itself."}, "notes": ["Our DFT code projects the states on free atoms' orbitals, made orthogonal by Löwdin's method, and our own script averages over energy, so counts and shares are approximate.", "A shell's centre is the mean energy of the middle 80% of its filled states, over all its element's atoms, and its marks are the means around their 10% and 90% points. Its count includes its share of the bonds, so a formally empty shell has one too.", "What a shell has below the lowest energy that is counted, as in the 2s bands of N, O and F, is left out, so its count can be short.", "Energies are from the valence-band top, and states are counted down to −12 eV. A shell may have gaps between its marks, so its centre is a mean and needn't be a level. Weight in a distant band can pull a mark far out, and the centre too.", "The U lowers the filled states of the shell that it acts on and raises the empty ones, so these figures depend on its size.", "The shares of the highest filled and the lowest empty state are means over any states that are degenerate with them. Those within 0.3 eV can differ, since a flatter band nearby can outweigh that state.", "The rest of the states lies in shells that aren't named, such as most elements' outer s, or in no orbital, as between the atoms. Most metals' empty p shells aren't projected on, so their neighbours' counts and shares take in part of that weight.", "The empty d shell of Ca is projected on for the shares, and not for the counts.", "The d shells of Ca and La are wide enough to take in part of the neighbours' states, so their weight in the filled states can be too high.", "The f shell of La is empty in the free atom, so its count is mixed in from other states, and its weight in the filled states depends much on the projection.", "r²SCAN puts the empty f levels of La too low, so their share of the lowest empty states can be too high.", "The remaining notes are on the crystal's structure and ground state.", "In our tests on oxides, the gap in r²SCAN with a U missed measured ones by 0.5 eV on average, and was about as often too wide as too narrow.", "r²SCAN+U can choose the wrong magnetic order, or give one to a crystal that really has none."], "caution": "The crystal's structure or ground state is in some doubt; see the notes after the results.", "values": {"filled_shells": {"La 5d": {"electrons_per_atom": 1.2, "centre_eV": -3.38, "lower_mark_eV": -5.0, "upper_mark_eV": -1.7}, "La 4f": {"electrons_per_atom": 0.2, "centre_eV": -2.31, "lower_mark_eV": -4.2, "upper_mark_eV": -1.0}, "Co 3d": {"electrons_per_atom": 7.2, "centre_eV": -2.49, "lower_mark_eV": -5.1, "upper_mark_eV": -0.2}, "Nb 4d": {"electrons_per_atom": 2.5, "centre_eV": -4.21, "lower_mark_eV": -5.3, "upper_mark_eV": -2.4}, "O 2p": {"electrons_per_atom": 5.0, "centre_eV": -2.74, "lower_mark_eV": -4.8, "upper_mark_eV": -1.1}}, "shares_within_0.3_eV_of_the_valence_band_top_percent": {"Co 3d": 64, "O 2p": 32, "Nb 4d": 1, "La 5d": 1, "the rest": 1}, "shares_within_0.3_eV_of_the_conduction_band_bottom_percent": {"Nb 4d": 41, "Co 3d": 33, "O 2p": 12, "La 5d": 4, "La 4f": 4, "Ca 3d": 2, "the rest": 4}, "shares_of_the_highest_filled_state_percent": {"Co 3d": 62, "O 2p": 35, "the rest": 1}, "shares_of_the_lowest_empty_state_percent": {"Nb 4d": 43, "Co 3d": 29, "O 2p": 13, "La 5d": 7, "Ca 3d": 3, "La 4f": 2, "the rest": 4}}, "structure": {"cell": {"a": 5.535, "b": 5.682, "c": 9.631, "beta": 124.93}, "sites": [["Ca", "2a", 0, 0.1965, 0], ["La", "2a", 0.4733, 0.2961, 0.4967], ["Co", "2a", 0.2339, 0.2513, 0.7484], ["Nb", "2a", 0.7329, 0.2464, 0.2465], ["O", "2a", 0.0649, 0.0468, 0.2926], ["O", "2a", 0.3978, 0.4435, 0.2018], ["O", "2a", 0.4852, 0.0361, 0.6982], ["O", "2a", 0.5884, 0.2768, 0.0056], ["O", "2a", 0.8895, 0.2168, 0.4907], ["O", "2a", 0.9784, 0.4652, 0.8007]], "relaxed_in": "r²SCAN+U (U = 2.3 eV on Co)", "starting_structure": "a calculated one from the Materials Project"}, "ground_state": {"method": "r²SCAN+U", "program": "our DFT code", "energy_above_hull_meV_per_atom": 0, "magnetic_order": "antiferromagnetic"}, "notes_on_the_results": {"notes": ["The remaining notes are on the crystal's structure and ground state.", "The electrons with a U may settle in several states, and this is the lowest that a search found in this cell."]}, "run_times": {"this_property": ["Our DFT code, r²SCAN+U single point with density of states, 2 runs (40 atoms, 45 k-points, 360-point k-mesh for the density of states, spin-polarised): 5.4 to 6.5 min each on 16 vCPUs (AMD EPYC).", "Of these, the runs added for the analysis of the shells (methods run: r²SCAN+U) used 87 vCPU-minutes.", "Of these, the runs added for the analysis of the band edges (methods run: r²SCAN+U) used 1.7 vCPU-hours.", "A calculation may also rest on runs that weren't added for it."]}}